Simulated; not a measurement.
{"formula": "Cs2AgAuCl6", "space_group": "I4/mmm", "property": "spin–orbit splittings at the band edges", "method": {"name": "r²SCAN with spin–orbit coupling", "program": "dft", "known_error": "In our tests on 11 semiconductors with no atom heavier than tellurium, r²SCAN's split-off energies were typically 5% under the measured ones (in Carrier and Wei, arXiv:cond-mat/0403409), while its gaps are usually too narrow, and its spin splittings have had only one test against measurement (Sakano et al., arXiv:1205.3005)."}, "notes": ["The bands, and so the gap, were made self-consistent with spin–orbit coupling, with no atom moved.", "The crystal has an inversion, which with time reversal keeps every level twofold, so no band's spins are split.", "Coordinates of k are in the reciprocal axes of the conventional cell.", "The remaining notes are on the crystal's structure and ground state.", "r²SCAN+rVV10 puts Cu's and Ag's filled d levels too high, so such a compound's gap is typically 1 to 2 eV too narrow, and can close."], "caution": "The crystal's structure or ground state is in some doubt; see the notes after the results.", "values": {"r²SCAN_gap_without_the_coupling_eV": 0.48, "r²SCAN_gap_with_the_coupling_eV": 0.5, "valence_top_at": "near k = (0.3, 0, 0.01)", "conduction_bottom_at": "near k = (0.5, 0, 0)", "valence_spin_splitting_meV": 0, "valence_spin_splitting_coefficient_α_eV_Å": 0, "conduction_spin_splitting_meV": 0, "conduction_spin_splitting_coefficient_α_eV_Å": 0}, "structure": {"cell": {"a": 7.199, "c": 10.977}, "sites": [["Cs", "4d", 0, 0.5, 0.25], ["Ag", "2a", 0, 0, 0], ["Au", "2b", 0, 0, 0.5], ["Cl", "4e", 0, 0, 0.2188], ["Cl", "8h", 0.2698, 0.2698, 0]], "relaxed_in": "r²SCAN+rVV10", "starting_structure": "a measured one from the Crystallography Open Database"}, "ground_state": {"method": "r²SCAN+rVV10", "program": "dft", "energy_above_hull_meV_per_atom": 0, "magnetic_order": "none"}, "notes_on_the_results": {"notes": ["Without the coupling, neither edge is a threefold level that lies clear of the other bands, so no split-off energy is given.", "The remaining notes are on the crystal's structure and ground state.", "Its volume ends 5% smaller than in the measured structure from which it began, which is beyond the usual error.", "Learned potentials relaxed some other structures of this formula and put them higher, and DFT didn't calculate them, so one may still be lower."]}, "run_times": {"this_property": ["r²SCAN single point, 2 runs (10 atoms): 14 s (75 k-points) and 15 s (128 k-points) on 4 vCPUs.", "r²SCAN single point with band energies, 2 runs (10 atoms, 75 k-points): 19 s (bands at 15 k-points) and 30 s (bands at 62 k-points) on 4 vCPUs (Intel Xeon).", "r²SCAN+SOC single point with band energies (10 atoms, 75 k-points, with a search for the band edges over many further k-points): 17 s on 16 vCPUs (AMD EPYC).", "Together these used 9.7 vCPU-minutes."]}}